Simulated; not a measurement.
{"formula": "HfPdGe", "space_group": "P2_1/m", "property": "relaxed structure and formation energy", "method": {"name": "r²SCAN", "program": "dft", "known_error": "On alloys and other crystals with few anions or none in our tests, it missed measured formation enthalpies by 0.05 eV per atom and volumes by 1.5% on average. Its competing phases and elements may have used one too. Put on one zero, their energies agreed within 0.13 meV per atom in nine of ten, but about one magnetic run in fifty ended in another state."}, "notes": ["A learned potential took the relaxation's first steps, and DFT finished it. No distortion of lower symmetry was looked for, except any that an order of spins or orbitals brings, so the crystal may be unstable against one.", "The values with spin–orbit coupling rest on a further run, with no atom moved. All the others leave it out.", "The hull is built from a list of measured and predicted phases of these elements, in the same method. Most of those were relaxed by a learned potential and then loosely by DFT, which in a few left the potential's cell as it was.", "In our tests the cohesive energies of 22 transition metals missed by 0.4 eV per atom on average, and a compound carries its elements' errors in proportion.", "The states at the Fermi level are averaged over about 0.1 eV.", "A label such as Hf1 counts that element's sites, in the structure's order."], "structure": {"cell": {"a": 6.674, "b": 3.942, "c": 11.473, "beta": 90.07}, "sites": [["Hf", "2e", 0.0304, 0.25, 0.2078], ["Hf", "2e", 0.533, 0.25, 0.122], ["Hf", "2e", 0.6619, 0.25, 0.4209], ["Pd", "2e", 0.0029, 0.25, 0.5911], ["Pd", "2e", 0.142, 0.25, 0.9587], ["Pd", "2e", 0.6275, 0.25, 0.7058], ["Ge", "2e", 0.2511, 0.25, 0.4158], ["Ge", "2e", 0.2615, 0.25, 0.75], ["Ge", "2e", 0.7493, 0.25, 0.9156]], "relaxed_in": "r²SCAN", "before_relaxation": {"source": "a calculated one from the Materials Project", "space_group": "P2_1/m", "cell": {"a": 6.669, "b": 3.937, "c": 11.456, "beta": 90.08}, "sites": [["Hf", "2e", 0.0304, 0.25, 0.2078], ["Hf", "2e", 0.5327, 0.25, 0.122], ["Hf", "2e", 0.6619, 0.25, 0.4208], ["Pd", "2e", 0.0033, 0.25, 0.5914], ["Pd", "2e", 0.1418, 0.25, 0.9583], ["Pd", "2e", 0.6278, 0.25, 0.706], ["Ge", "2e", 0.2517, 0.25, 0.416], ["Ge", "2e", 0.262, 0.25, 0.75], ["Ge", "2e", 0.7492, 0.25, 0.9157]]}}, "values": {"formation_energy_eV_per_atom": -0.856, "energy_above_hull_meV_per_atom": 0, "cohesive_energy_eV_per_atom": 5.64, "band_gap_eV": 0.0, "states_at_fermi_level_per_eV_per_atom": 0.21, "unenhanced_sommerfeld_coefficient_mJ_per_K2_per_mol_of_atoms": 0.5, "density_g_per_cm3": 11.8, "volume_Å3_per_atom": 16.77, "magnetic_order": "none", "formation_energy_with_spin_orbit_eV_per_atom": -0.853, "band_gap_with_spin_orbit_eV": 0.0, "states_at_fermi_level_with_spin_orbit_per_eV_per_atom": 0.22, "dimensions_of_bonding": 3, "is_polar": false, "nearest_neighbours_Å": {"Pd–Ge": 2.5, "Hf–Ge": 2.74}, "neighbours": {"Hf1": "5 Ge (1 at 2.80, 2 at 2.81 and 2 at 2.84 Å), 7 Pd at 2.95 to 3.17 Å and 3 Hf (1 at 3.46, 1 at 3.47 and 1 at 3.50 Å)", "Hf2": "5 Ge (2 at 2.76, 1 at 2.78 and 2 at 2.81 Å), 5 Pd (2 at 2.99, 2 at 3.07 and 1 at 3.21 Å) and 5 Hf at 3.45 to 3.53 Å", "Hf3": "5 Ge (1 at 2.74, 2 at 2.78 and 2 at 2.83 Å), 6 Pd at 2.98 to 3.28 Å and 4 Hf (2 at 3.44, 1 at 3.47 and 1 at 3.53 Å)", "Pd1": "4 Ge (1 at 2.51, 2 at 2.60 and 1 at 2.61 Å), 3 Pd (1 at 2.83 and 2 at 2.87 Å) and 5 Hf (2 at 2.98, 1 at 3.00 and 2 at 3.04 Å) [distorted cuboctahedron]", "Pd2": "4 Ge (1 at 2.52, 2 at 2.55 and 1 at 2.67 Å), 2 Pd at 2.89 Å and 6 Hf at 2.95 to 3.21 Å [distorted cuboctahedron]", "Pd3": "4 Ge (1 at 2.50, 1 at 2.54 and 2 at 2.55 Å), 1 Pd at 2.83 Å and 7 Hf at 2.99 to 3.28 Å", "Ge1": "5 Pd (2 at 2.55, 2 at 2.60 and 1 at 2.61 Å) and 4 Hf (1 at 2.74, 2 at 2.78 and 1 at 2.80 Å)", "Ge2": "3 Pd (1 at 2.50, 1 at 2.51 and 1 at 2.52 Å) and 6 Hf (4 at 2.81 and 2 at 2.83 Å)", "Ge3": "4 Pd (1 at 2.54, 2 at 2.55 and 1 at 2.67 Å) and 5 Hf (2 at 2.76, 1 at 2.78 and 2 at 2.84 Å)"}, "shortest_distances_of_other_pairs_Å": {"Ge–Ge": 3.77}, "lowest_mixture_of_other_formulas": [{"formula": "Hf3Pd4Ge4", "space_group": "Immm", "share_of_atoms": 0.642, "formation_energy_eV_per_atom": -0.692, "structure_is_by_analogy": true}, {"formula": "Hf5Ge4", "space_group": "Pnma", "share_of_atoms": 0.225, "formation_energy_eV_per_atom": -0.763, "structure_is_from": "the Materials Project"}, {"formula": "HfPd3", "space_group": "P6_3/mmc", "share_of_atoms": 0.133, "formation_energy_eV_per_atom": -0.881, "structure_is_from": "the Materials Project"}], "energy_above_that_mixture_meV_per_atom": -123}, "notes_on_the_results": {"notes": ["The formation energy is relative to hcp Hf, fcc Pd (ferromagnetic in r²SCAN, unlike the real metal; the moments lower it by about 10 meV per atom) and diamond Ge.", "Another structure of this formula, one built by analogy with a form of HfPtGe, in space group Pnma, lies 3 meV per atom below the crystal, which counts as a tie, and has nearly the same volume.", "The relaxed crystal is itself among the listed phases, one from the Materials Project, and the Materials Project or the COD lists a sample in its space group.", "No lower state came from starting with parallel spins.", "It has no gap, as the valence and conduction bands overlap, by at least 0.50 eV.", "With spin–orbit coupling it has no gap, as the valence and conduction bands overlap by at least 0.48 eV. Without it there is none, as they overlap by at least 0.50 eV. The two overlaps come from different k-points, so a change in them needn't all be the coupling's."]}, "run_times": {"relaxation_and_ground_state": ["r²SCAN single point (18 atoms, 30 k-points, spin-polarised): 31 s on 4 vCPUs (AMD EPYC).", "r²SCAN single point, 4 runs (18 atoms): from 13 s (135 k-points, light settings) to 30 s (324 k-points) on 16 vCPUs (AMD EPYC), summing to 83 s.", "r²SCAN relaxation (18 atoms, 120 k-points, 5 steps): 30 s on 16 vCPUs (AMD EPYC).", "r²SCAN single point with band energies, 3 runs (18 atoms, 150 k-points): from 19 s (bands at 30 k-points) to 51 s (bands at 211 k-points) on 16 vCPUs (AMD EPYC), summing to 92 s.", "r²SCAN single point with density of states (18 atoms, 72 k-points, 576-point k-mesh for the density of states): 34 s on 16 vCPUs (AMD EPYC).", "r²SCAN+SOC single point with density of states (18 atoms, 72 k-points, 576-point k-mesh for the density of states): 2.6 min on 16 vCPUs (AMD EPYC).", "r²SCAN+SOC single point with band energies (18 atoms, 72 k-points, bands at 14 k-points): 40 s on 16 vCPUs (AMD EPYC).", "Together these used 2.0 vCPU-hours."]}}